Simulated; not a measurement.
{"formula": "LuB2", "space_group": "P6/mmm", "property": "relaxed structure and ground state", "method": {"name": "PBE0", "program": "dft", "in_general": "The crystal is relaxed with density functional theory in a plane-wave PAW code, using PBE0, a hybrid functional with a quarter of exact exchange, with spin. DFT starts from a learned potential's guess (PET-MAD or PET-OMat) where that lies near the starting structure, and from the starting structure too where the guess goes far. A few collinear magnetic orders are tried wherever a moment survives, and the relaxation keeps the starting symmetry unless such an order lowers it. All this is at 0 K, for perfectly ordered crystals, without zero-point energy, spin–orbit coupling, a Hubbard U or long-range dispersion forces. Here r²SCAN relaxes each crystal first and searches its magnetic orders. PBE0 then relaxes it again on a coarser k-mesh, and its energy is corrected to the usual mesh by the change that r²SCAN shows between the two. In HSE06, where we tested it, that leaves an error of about 2 meV per atom in an insulator, and up to 20 in a metal. Where both functionals give a crystal no moments and a gap of over 0.15 eV, and r²SCAN shows that the coarser mesh displaces its structure, that is corrected in the same way."}, "notes": ["PBE0 began from r²SCAN's result, and ran on a coarser k-mesh. Its energy is corrected to the usual mesh by the change that r²SCAN shows between the two, which in a metal leaves it uncertain by 5 to 20 meV per atom."], "structure": {"cell": {"a": 3.237, "c": 3.701}, "sites": [["Lu", "1a", 0, 0, 0], ["B", "2d", "1/3", "2/3", 0.5]], "relaxed_in": "PBE0", "starting_structure": "a measured one from the Crystallography Open Database", "before_relaxation": {"space_group": "P6/mmm", "cell": {"a": 3.244, "c": 3.706}, "sites": [["Lu", "1a", 0, 0, 0], ["B", "2d", "1/3", "2/3", 0.5]]}}, "values": {"volume_Å3_per_atom": 11.2, "density_g_per_cm3": 9.72, "formation_energy_eV_per_atom": -0.696, "band_gap_eV": 0.0, "magnetic_order": "none"}, "measured": ["Measured at an unlisted temperature: a = 3.244 Å and c = 3.706 Å (High Temperatures-High Pressures 22, 453, 1990; COD 1510749). The relaxed volume is 0.6% smaller."], "notes_on_the_results": {"notes": ["Relaxed LuB₂: space group P6/mmm, 3 atoms in the primitive cell, 11.20 Å³ per atom, 9.72 g/cm³", "Neighbours: Lu has 12 B at 2.63 Å and 6 Lu at 3.24 Å. B has 3 B at 1.87 Å and 6 Lu at 2.63 Å.", "Formation energy: −0.696 eV per atom, from hcp Lu (space group P6_3/mmc, ferromagnetic in the lowest state that our search found in PBE0, unlike the real metal) and α-rhombohedral B (space group R-3m).", "Magnetism: no moments. No lower state with moments came from a search in r²SCAN.", "r²SCAN had relaxed the crystal to 11.11 Å³ per atom.", "Band gap (PBE0): none, so it is a metal."]}, "run_times": {"this_calculation": ["r²SCAN single point, 6 runs (3 atoms): from 3 s (1,210 k-points, spin-polarised, light settings) to 8 s (7,938 k-points) on 4 vCPUs, summing to 31 s.", "r²SCAN relaxation, 2 runs (3 atoms): 5 s (1,440 k-points, 5 steps) and 11 s (7,938 k-points, 4 steps) on 4 vCPUs.", "PBE0 relaxation (3 atoms, 900 k-points, 5 steps): 2.2 min on 16 vCPUs (AMD EPYC).", "Together these used 38 vCPU-minutes."]}}